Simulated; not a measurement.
{"formula": "SrCu2SnSe4", "space_group": "I222", "property": "infrared spectrum", "method": {"name": "r²SCAN+rVV10, from the harmonic vibrations at Γ and the Born charges, with the response to a field in r²SCAN", "program": "dft", "known_error": "In our tests of r²SCAN on 200 measured infrared and Raman lines of 41 crystals, half of the frequencies were within 1.6% and nine in ten within 7%, soft ones worst, but no intensity was compared with a measurement."}, "notes": ["By symmetry, the optical modes are 4A, seen in Raman spectra alone; and 5B1 + 6B2 + 6B3, seen in both Raman and infrared spectra.", "Only a few kinds of bond are examined in naming a mode's motion, so it may also stretch others.", "The lines are at their harmonic, transverse frequencies, and a negative one is imaginary. Stability away from Γ wasn't calculated. Intensities are areas, averaged over directions and for a mole of the formula as it's written. A relative one has the largest as 100, and is null where symmetry forbids the line. Brackets give the direction of the field that is absorbed. Only the main shares of the kinetic energy are given.", "The values leave out spin–orbit coupling.", "The remaining notes are on the crystal's structure and ground state.", "r²SCAN+rVV10 puts Cu's and Ag's filled d levels too high, so such a compound's gap is typically 0.6 to 1.1 eV too narrow, and can close."], "caution": "Some of these results are doubtful; see the notes after them.", "structure": {"cell": {"a": 6.676, "b": 7.418, "c": 8.048}, "sites": [["Sr", "2a", 0, 0, 0], ["Cu", "4j", 0, 0.5, 0.1625], ["Sn", "2c", 0, 0, 0.5], ["Se", "8k", 0.2273, 0.1907, 0.3167]], "relaxed_in": "r²SCAN+rVV10", "starting_structure": "a calculated one from the Alexandria database"}, "values": {"infrared_active_lines": 17, "strongest_line_cm-1": null, "as_calculated_for_the_unstable_structure": {"strongest_line_cm-1": 134, "its_intensity_km_per_mol": 239, "total_intensity_km_per_mol": 1094, "highest_polar_longitudinal_frequency_cm-1": 272, "lines": [{"frequency_cm-1": -35, "symmetry": "B3 (∥ a)", "relative_intensity": 10, "raman_active": true, "kinetic_energy": "Cu 93%"}, {"frequency_cm-1": -13, "symmetry": "B2 (∥ b)", "relative_intensity": 15, "raman_active": true, "kinetic_energy": "Cu 83%"}, {"frequency_cm-1": 50, "symmetry": "B3 (∥ a)", "relative_intensity": 4, "raman_active": true, "kinetic_energy": "Sr 51%, Se 41%"}, {"frequency_cm-1": 51, "symmetry": "B1 (∥ c)", "relative_intensity": 3, "raman_active": true, "kinetic_energy": "Cu 79%"}, {"frequency_cm-1": 58, "symmetry": "B2 (∥ b)", "relative_intensity": 18, "raman_active": true, "kinetic_energy": "Se 48%, Sr 40%"}, {"frequency_cm-1": 73, "symmetry": "B2 (∥ b)", "relative_intensity": 3, "raman_active": true, "kinetic_energy": "Se 45%, Sn 33%, Cu 15%"}, {"frequency_cm-1": 92, "symmetry": "B1 (∥ c)", "relative_intensity": 4, "raman_active": true, "kinetic_energy": "Sr 44%, Se 28%, Sn 27%"}, {"frequency_cm-1": 99, "symmetry": "A", "relative_intensity": null, "raman_active": true, "kinetic_energy": "Cu 86%"}, {"frequency_cm-1": 99, "symmetry": "B3 (∥ a)", "relative_intensity": 9, "raman_active": true, "kinetic_energy": "Se 49%, Sn 39%"}, {"frequency_cm-1": 107, "symmetry": "A", "relative_intensity": null, "raman_active": true, "kinetic_energy": "Se 89%"}, {"frequency_cm-1": 109, "symmetry": "B3 (∥ a)", "relative_intensity": 31, "raman_active": true, "kinetic_energy": "Se 64%, Sr 34%"}, {"frequency_cm-1": 117, "symmetry": "B2 (∥ b)", "relative_intensity": 46, "raman_active": true, "kinetic_energy": "Se 61%, Sr 39%"}, {"frequency_cm-1": 134, "symmetry": "B1 (∥ c)", "relative_intensity": 100, "raman_active": true, "kinetic_energy": "Se 56%, Sr 36%"}, {"frequency_cm-1": 160, "symmetry": "A", "relative_intensity": null, "raman_active": true, "kinetic_energy": "Se 97%"}, {"frequency_cm-1": 171, "symmetry": "B1 (∥ c)", "relative_intensity": 6, "raman_active": true, "kinetic_energy": "Se 99%"}, {"frequency_cm-1": 188, "symmetry": "A", "relative_intensity": null, "raman_active": true, "kinetic_energy": "Se 100%"}, {"frequency_cm-1": 231, "symmetry": "B2 (∥ b)", "relative_intensity": 65, "raman_active": true, "kinetic_energy": "Se 57%, Sn 41%"}, {"frequency_cm-1": 237, "symmetry": "B3 (∥ a)", "relative_intensity": 95, "raman_active": true, "kinetic_energy": "Se 59%, Sn 37%"}, {"frequency_cm-1": 239, "symmetry": "B1 (∥ c)", "relative_intensity": 38, "raman_active": true, "kinetic_energy": "Se 58%, Sn 41%"}, {"frequency_cm-1": 269, "symmetry": "B2 (∥ b)", "relative_intensity": 7, "raman_active": true, "kinetic_energy": "Cu 67%, Se 33%", "motion": "stretches Cu–Se"}, {"frequency_cm-1": 271, "symmetry": "B3 (∥ a)", "relative_intensity": 4, "raman_active": true, "kinetic_energy": "Cu 65%, Se 33%", "motion": "stretches Cu–Se"}]}}, "ground_state": {"method": "r²SCAN+rVV10", "program": "dft", "energy_above_hull_meV_per_atom": 80, "magnetic_order": "none"}, "notes_on_the_results": {"notes": ["The second strongest line, at 237 cm⁻¹, is 95% as strong as the strongest, so a small error could make them change places. No line or strength counts as a value, since the structure is unstable.", "The Born charges, as means over directions and each element's atoms, are 2.72 for Sr, 0.87 for Cu, 3.00 for Sn and −1.86 for Se. A line's dipole needn't follow from the mean Born charges, since their principal values run from 0.63 to 1.23 for Cu and from −2.31 to −1.34 for Se.", "An imaginary frequency means that in r²SCAN+rVV10 the crystal would distort along that vibration. Moving the atoms along the vibration at 35i cm⁻¹ would lower the space group to C2."]}, "run_times": {"this_property": ["r²SCAN+rVV10 finite-difference Γ-point phonons with their ground state, 2 runs (8 atoms): 6.3 min (192 k-points) and 7.8 min (9×9×9 k-mesh) on 16 vCPUs (Intel Xeon).", "r²SCAN DFPT permittivity and Born charges with their ground state (8 atoms, 192 k-points, further k-points of its own for the field's response): 73 s on 16 vCPUs (Intel Xeon).", "Together these used 4.1 vCPU-hours."]}}